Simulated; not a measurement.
{"material": "amorphous Hf₂Sc₂O₇ on 4H-SiC", "family": "amorphous insulators on GaN and silicon carbide", "design": {"channel": "4H-SiC", "host": "Sc", "guest": "Hf", "share": 0.5, "nitrogen": 0}, "what": "one periodic stack of amorphous Hf₂Sc₂O₇ and 4H-SiC(0001), with two interfaces", "formula": "Hf18Sc18C120H24O75Si120", "method": "Quenched from the melt with the learned potential PET-MAD, and partly relaxed in r²SCAN with the channel's inner planes held. The barriers use this stack's line-up, HSE06 edges for the channel, and dielectric-dependent PBE0 edges for the vibrating glass. The channel is two mirrored halves, whose backs are capped with hydrogen and face each other across a gap.", "check_against_measurements": {"summary": "Barriers for holes were compared with 18 photoemission values from three groups, mostly of simple oxides on GaN. A change of insulator within one group's values was 0.63 eV off, against 1.03 eV for predicting no change, but among the metal oxides alone it was hardly better than predicting no change. Barriers for electrons failed the same check (1.6 eV off, no better than no change), and oxynitrides, the interface's own dipole and the other properties are unchecked.", "properties": {"barrier for holes": {"bar": "missed, with an error in a change of 0.63 eV, where 0.5 was allowed and predicting no change gives 1.03", "least_change_taken_as_resolved": "0.65 eV"}}, "failed": {"barrier for electrons": "an error in a change of 1.63 eV, against a bar of 0.50 and 1.60 for predicting no change"}}, "known_limit": "Against 12 measured cases on GaN and SiC, ten of this method's conduction edges were within about 0.8 eV, as often high as low. MgO's was about 3 eV too low, and that of an oxide of Al and Ti 1.5 eV too high. So a change in the barrier for electrons between insulators was no better than predicting none.", "caveats": ["By our own rule, a cell is partly crystallised if its cations' strongest Bragg peak is over half a perfect crystal's. Glassy ones have 0.15 to 0.4 of it, and some lie between.", "The hybrid's gaps of these glasses can miss those of real films by about 2 eV either way. Silica's is 9.9 eV against a measured 8.9 (Afanas'ev and Stesmans, 2000), and MgO's barriers on GaN are 2.3 eV for holes and 0.1 for electrons, against a measured 1.2 and 2.8 (Supardan and colleagues, 2019)."], "against_photoemission": "This very pair wasn't compared. In the check's Al₂Hf₂O₇ on 4H-SiC, the insulator's conduction edge over the channel's valence edge is 0.24 eV below one group's measured value, and the barrier for holes is 1.01 eV above one group's measured value. In the check's HfO₂ on 4H-SiC, the insulator's conduction edge over the channel's valence edge is 0.23 eV above one group's measured value, and the barrier for holes is 0.57 eV above one group's measured value. This design may miss by another amount.", "quench_ps": 13.8, "partly_crystallised": false, "strongest_bragg_peak_of_the_cations": 0.307, "barriers_ev": {"electrons": 1.192, "holes": 1.749}, "r2scan_gap_at_one_k_point_ev": 2.951, "largest_force_left_ev_angstrom": 0.098, "structure_from_learned_potential": {"lattice_angstrom": [[9.228, 5.328, 0.0], [-9.228, 5.328, 0.0], [0.0, 0.0, 43.756]], "sites_fractional": [["Si", 0.9984, 0.5003, 0.6274], ["Si", 0.1646, 0.8334, 0.6261], ["Si", 0.9977, 0.0008, 0.6276], ["Si", 0.1672, 0.3342, 0.627], ["Si", 0.3311, 0.6658, 0.6267], ["Si", 0.3321, 0.1692, 0.6251], ["Si", 0.499, 0.5019, 0.6273], ["Si", 0.6666, 0.8348, 0.6274], ["Si", 0.498, 0.0015, 0.6249], ["Si", 0.6668, 0.3359, 0.6257], ["Si", 0.832, 0.6674, 0.6277], ["Si", 0.8316, 0.1652, 0.6262], ["C", 0.1652, 0.6663, 0.6125], ["C", 0.3317, 0.0005, 0.6115], ["C", 0.1643, 0.1676, 0.6122], ["C", 0.3325, 0.5004, 0.6124], ["C", 0.4987, 0.8335, 0.6127], ["C", 0.5002, 0.3366, 0.6121], ["C", 0.6654, 0.6679, 0.6128], ["C", 0.8313, 0.9998, 0.6122], ["C", 0.6661, 0.1672, 0.6118], ["C", 0.834, 0.502, 0.6124], ["C", 0.9986, 0.8342, 0.6127], ["C", 0.999, 0.3331, 0.613], ["Si", 0.1662, 0.6664, 0.569], ["Si", 0.3328, 0.9998, 0.5685], ["Si", 0.1658, 0.1668, 0.569], ["Si", 0.3332, 0.5, 0.569], ["Si", 0.4999, 0.8331, 0.569], ["Si", 0.5002, 0.3345, 0.5688], ["Si", 0.6664, 0.6669, 0.5693], ["Si", 0.8329, 0.9997, 0.569], ["Si", 0.6667, 0.1667, 0.5686], ["Si", 0.8337, 0.5007, 0.5691], ["Si", 0.9995, 0.8334, 0.5693], ["Si", 0.9998, 0.3332, 0.5692], ["C", 0.1667, 0.5, 0.5545], ["C", 0.3333, 0.8333, 0.5545], ["C", 0.1667, 1.0, 0.5545], ["C", 0.3333, 0.3333, 0.5545], ["C", 0.5, 0.6667, 0.5545], ["C", 0.5, 0.1667, 0.5545], ["C", 0.6667, 0.5, 0.5545], ["C", 0.8333, 0.8333, 0.5545], ["C", 0.6667, 1.0, 0.5545], ["C", 0.8333, 0.3333, 0.5545], ["C", 0.0, 0.6667, 0.5545], ["C", 0.0, 0.1667, 0.5545], ["Si", 0.1667, 0.5, 0.5112], ["Si", 0.3333, 0.8333, 0.5112], ["Si", 0.1667, 1.0, 0.5112], ["Si", 0.3333, 0.3333, 0.5112], ["Si", 0.5, 0.6667, 0.5112], ["Si", 0.5, 0.1667, 0.5112], ["Si", 0.6667, 0.5, 0.5112], ["Si", 0.8333, 0.8333, 0.5112], ["Si", 0.6667, 1.0, 0.5112], ["Si", 0.8333, 0.3333, 0.5112], ["Si", 0.0, 0.6667, 0.5112], ["Si", 0.0, 0.1667, 0.5112], ["C", 0.1667, 0.6667, 0.4968], ["C", 0.3333, 0.0, 0.4968], ["C", 0.1667, 0.1667, 0.4968], ["C", 0.3333, 0.5, 0.4968], ["C", 0.5, 0.8333, 0.4968], ["C", 0.5, 0.3333, 0.4968], ["C", 0.6667, 0.6667, 0.4968], ["C", 0.8333, 0.0, 0.4968], ["C", 0.6667, 0.1667, 0.4968], ["C", 0.8333, 0.5, 0.4968], ["C", 0.0, 0.8333, 0.4968], ["C", 0.0, 0.3333, 0.4968], ["Si", 0.1667, 0.6667, 0.4537], ["Si", 0.3333, 0.0, 0.4537], ["Si", 0.1667, 0.1667, 0.4537], ["Si", 0.3333, 0.5, 0.4537], ["Si", 0.5, 0.8333, 0.4537], ["Si", 0.5, 0.3333, 0.4537], ["Si", 0.6667, 0.6667, 0.4537], ["Si", 0.8333, 0.0, 0.4537], ["Si", 0.6667, 0.1667, 0.4537], ["Si", 0.8333, 0.5, 0.4537], ["Si", 0.0, 0.8333, 0.4537], ["Si", 0.0, 0.3333, 0.4537], ["C", 1.0, 0.5, 0.4394], ["C", 0.1667, 0.8333, 0.4394], ["C", 0.0, 0.0, 0.4394], ["C", 0.1667, 0.3333, 0.4394], ["C", 0.3333, 0.6667, 0.4394], ["C", 0.3333, 0.1667, 0.4394], ["C", 0.5, 0.5, 0.4394], ["C", 0.6667, 0.8333, 0.4394], ["C", 0.5, 1.0, 0.4394], ["C", 0.6667, 0.3333, 0.4394], ["C", 0.8333, 0.6667, 0.4394], ["C", 0.8333, 0.1667, 0.4394], ["Si", 1.0, 0.5, 0.3961], ["Si", 0.1667, 0.8333, 0.3961], ["Si", 0.0, 0.0, 0.3961], ["Si", 0.1667, 0.3333, 0.3961], ["Si", 0.3333, 0.6667, 0.3961], ["Si", 0.3333, 0.1667, 0.3961], ["Si", 0.5, 0.5, 0.3961], ["Si", 0.6667, 0.8333, 0.3961], ["Si", 0.5, 1.0, 0.3961], ["Si", 0.6667, 0.3333, 0.3961], ["Si", 0.8333, 0.6667, 0.3961], ["Si", 0.8333, 0.1667, 0.3961], ["C", 0.1667, 0.6667, 0.3817], ["C", 0.3333, 0.0, 0.3817], ["C", 0.1667, 0.1667, 0.3817], ["C", 0.3333, 0.5, 0.3817], ["C", 0.5, 0.8333, 0.3817], ["C", 0.5, 0.3333, 0.3817], ["C", 0.6667, 0.6667, 0.3817], ["C", 0.8333, 0.0, 0.3817], ["C", 0.6667, 0.1667, 0.3817], ["C", 0.8333, 0.5, 0.3817], ["C", 0.0, 0.8333, 0.3817], ["C", 0.0, 0.3333, 0.3817], ["H", 0.1667, 0.6667, 0.3573], ["H", 0.3333, 0.0, 0.3573], ["H", 0.1667, 0.1667, 0.3573], ["H", 0.3333, 0.5, 0.3573], ["H", 0.5, 0.8333, 0.3573], ["H", 0.5, 0.3333, 0.3573], ["H", 0.6667, 0.6667, 0.3573], ["H", 0.8333, 0.0, 0.3573], ["H", 0.6667, 0.1667, 0.3573], ["H", 0.8333, 0.5, 0.3573], ["H", 0.0, 0.8333, 0.3573], ["H", 0.0, 0.3333, 0.3573], ["Si", 0.0035, 0.5017, 0.0013], ["Si", 0.1689, 0.8375, 0.9989], ["Si", 0.9968, 0.9987, 0.9988], ["Si", 0.1674, 0.3324, 0.0011], ["Si", 0.3364, 0.6678, 0.9998], ["Si", 0.3368, 0.1661, 0.0008], ["Si", 0.4989, 0.4973, 0.9993], ["Si", 0.6662, 0.8332, 0.9997], ["Si", 0.5056, 0.0028, 0.9987], ["Si", 0.6741, 0.3369, 0.9993], ["Si", 0.8347, 0.6684, 0.0016], ["Si", 0.8349, 0.167, 0.9991], ["C", 0.1701, 0.6699, 0.0138], ["C", 0.3374, 0.0003, 0.014], ["C", 0.1665, 0.1643, 0.0138], ["C", 0.3341, 0.5003, 0.0144], ["C", 0.5015, 0.8347, 0.0137], ["C", 0.5044, 0.334, 0.0139], ["C", 0.6656, 0.6661, 0.0139], ["C", 0.8327, 1.0, 0.0139], ["C", 0.6699, 0.1687, 0.0138], ["C", 0.8367, 0.5025, 0.0148], ["C", 0.0015, 0.8357, 0.0141], ["C", 0.0007, 0.3329, 0.0144], ["Si", 0.1675, 0.6676, 0.0574], ["Si", 0.3343, 0.9999, 0.0573], ["Si", 0.1662, 0.1658, 0.0574], ["Si", 0.3335, 0.5002, 0.0576], ["Si", 0.5002, 0.8338, 0.0573], ["Si", 0.501, 0.3335, 0.0573], ["Si", 0.6661, 0.6665, 0.0574], ["Si", 0.8331, 0.0, 0.0573], ["Si", 0.667, 0.1669, 0.0572], ["Si", 0.8336, 0.5002, 0.0579], ["Si", 0.0005, 0.8342, 0.0574], ["Si", 0.9998, 0.3329, 0.0577], ["C", 0.1667, 0.5, 0.0718], ["C", 0.3333, 0.8333, 0.0718], ["C", 0.1667, 1.0, 0.0718], ["C", 0.3333, 0.3333, 0.0718], ["C", 0.5, 0.6667, 0.0718], ["C", 0.5, 0.1667, 0.0718], ["C", 0.6667, 0.5, 0.0718], ["C", 0.8333, 0.8333, 0.0718], ["C", 0.6667, 1.0, 0.0718], ["C", 0.8333, 0.3333, 0.0718], ["C", 0.0, 0.6667, 0.0718], ["C", 0.0, 0.1667, 0.0718], ["Si", 0.1667, 0.5, 0.1151], ["Si", 0.3333, 0.8333, 0.1151], ["Si", 0.1667, 1.0, 0.1151], ["Si", 0.3333, 0.3333, 0.1151], ["Si", 0.5, 0.6667, 0.1151], ["Si", 0.5, 0.1667, 0.1151], ["Si", 0.6667, 0.5, 0.1151], ["Si", 0.8333, 0.8333, 0.1151], ["Si", 0.6667, 1.0, 0.1151], ["Si", 0.8333, 0.3333, 0.1151], ["Si", 0.0, 0.6667, 0.1151], ["Si", 0.0, 0.1667, 0.1151], ["C", 0.1667, 0.6667, 0.1295], ["C", 0.3333, 0.0, 0.1295], ["C", 0.1667, 0.1667, 0.1295], ["C", 0.3333, 0.5, 0.1295], ["C", 0.5, 0.8333, 0.1295], ["C", 0.5, 0.3333, 0.1295], ["C", 0.6667, 0.6667, 0.1295], ["C", 0.8333, 0.0, 0.1295], ["C", 0.6667, 0.1667, 0.1295], ["C", 0.8333, 0.5, 0.1295], ["C", 0.0, 0.8333, 0.1295], ["C", 0.0, 0.3333, 0.1295], ["Si", 0.1667, 0.6667, 0.1726], ["Si", 0.3333, 0.0, 0.1726], ["Si", 0.1667, 0.1667, 0.1726], ["Si", 0.3333, 0.5, 0.1726], ["Si", 0.5, 0.8333, 0.1726], ["Si", 0.5, 0.3333, 0.1726], ["Si", 0.6667, 0.6667, 0.1726], ["Si", 0.8333, 0.0, 0.1726], ["Si", 0.6667, 0.1667, 0.1726], ["Si", 0.8333, 0.5, 0.1726], ["Si", 0.0, 0.8333, 0.1726], ["Si", 0.0, 0.3333, 0.1726], ["C", 1.0, 0.5, 0.1869], ["C", 0.1667, 0.8333, 0.1869], ["C", 0.0, 0.0, 0.1869], ["C", 0.1667, 0.3333, 0.1869], ["C", 0.3333, 0.6667, 0.1869], ["C", 0.3333, 0.1667, 0.1869], ["C", 0.5, 0.5, 0.1869], ["C", 0.6667, 0.8333, 0.1869], ["C", 0.5, 1.0, 0.1869], ["C", 0.6667, 0.3333, 0.1869], ["C", 0.8333, 0.6667, 0.1869], ["C", 0.8333, 0.1667, 0.1869], ["Si", 1.0, 0.5, 0.2302], ["Si", 0.1667, 0.8333, 0.2302], ["Si", 0.0, 0.0, 0.2302], ["Si", 0.1667, 0.3333, 0.2302], ["Si", 0.3333, 0.6667, 0.2302], ["Si", 0.3333, 0.1667, 0.2302], ["Si", 0.5, 0.5, 0.2302], ["Si", 0.6667, 0.8333, 0.2302], ["Si", 0.5, 1.0, 0.2302], ["Si", 0.6667, 0.3333, 0.2302], ["Si", 0.8333, 0.6667, 0.2302], ["Si", 0.8333, 0.1667, 0.2302], ["C", 0.1667, 0.6667, 0.2446], ["C", 0.3333, 0.0, 0.2446], ["C", 0.1667, 0.1667, 0.2446], ["C", 0.3333, 0.5, 0.2446], ["C", 0.5, 0.8333, 0.2446], ["C", 0.5, 0.3333, 0.2446], ["C", 0.6667, 0.6667, 0.2446], ["C", 0.8333, 0.0, 0.2446], ["C", 0.6667, 0.1667, 0.2446], ["C", 0.8333, 0.5, 0.2446], ["C", 0.0, 0.8333, 0.2446], ["C", 0.0, 0.3333, 0.2446], ["H", 0.1667, 0.6667, 0.269], ["H", 0.3333, 0.0, 0.269], ["H", 0.1667, 0.1667, 0.269], ["H", 0.3333, 0.5, 0.269], ["H", 0.5, 0.8333, 0.269], ["H", 0.5, 0.3333, 0.269], ["H", 0.6667, 0.6667, 0.269], ["H", 0.8333, 0.0, 0.269], ["H", 0.6667, 0.1667, 0.269], ["H", 0.8333, 0.5, 0.269], ["H", 0.0, 0.8333, 0.269], ["H", 0.0, 0.3333, 0.269], ["Hf", 0.3221, 0.1648, 0.8123], ["O", 0.8225, 0.6627, 0.6647], ["O", 0.0973, 0.3941, 0.8594], ["O", 0.3281, 0.1653, 0.6619], ["O", 0.0497, 0.5675, 0.9085], ["Hf", 0.2961, 0.0158, 0.6919], ["Sc", 0.0078, 0.1665, 0.9282], ["O", 0.8345, 0.6705, 0.9637], ["O", 0.195, 0.3601, 0.9106], ["O", 0.9703, 0.321, 0.7845], ["O", 0.7029, 0.349, 0.9618], ["O", 0.0436, 0.618, 0.8502], ["Sc", 0.9275, 0.4142, 0.871], ["O", 0.6348, 0.7379, 0.9063], ["O", 0.3387, 0.3416, 0.7266], ["O", 0.2524, 0.2532, 0.8485], ["Sc", 0.1656, 0.1732, 0.7449], ["O", 0.3181, 0.1028, 0.7677], ["O", 0.9087, 0.808, 0.8437], ["O", 0.98, 0.1675, 0.7241], ["O", 0.1835, 0.9767, 0.83], ["O", 0.5037, 0.2105, 0.8373], ["O", 0.668, 0.3284, 0.6628], ["O", 0.0083, 0.5055, 0.9637], ["O", 0.1954, 0.1227, 0.9134], ["Hf", 0.3333, 0.4843, 0.6977], ["O", 0.1507, 0.006, 0.7201], ["O", 0.457, 0.409, 0.8958], ["O", 0.1662, 0.3297, 0.9633], ["O", 0.8272, 0.1644, 0.6649], ["O", 0.6573, 0.9939, 0.7177], ["Hf", 0.8165, 0.8179, 0.9315], ["Sc", 0.0021, 0.3316, 0.6926], ["Sc", 0.8494, 0.981, 0.6968], ["O", 0.8431, 0.5569, 0.7947], ["Hf", 0.3434, 0.7304, 0.8015], ["O", 0.7818, 0.8067, 0.7247], ["Sc", 0.713, 0.6777, 0.8661], ["O", 0.4896, 0.16, 0.9128], ["O", 0.3078, 0.8449, 0.7144], ["Hf", 0.685, 0.1741, 0.9295], ["O", 0.4974, 0.0057, 0.6637], ["Hf", 0.8157, 0.1908, 0.7578], ["O", 0.4979, 0.6773, 0.7143], ["O", 0.3381, 0.1653, 0.9633], ["Hf", 0.2878, 0.9961, 0.9279], ["O", 0.4824, 0.4796, 0.9623], ["O", 0.6628, 0.5047, 0.7308], ["Hf", 0.6057, 0.8128, 0.7553], ["Hf", 0.6608, 0.1837, 0.6912], ["Hf", 0.3172, 0.459, 0.8677], ["O", 0.5214, 0.0086, 0.9611], ["Hf", 0.8496, 0.9091, 0.8101], ["O", 0.1786, 0.7471, 0.7877], ["Sc", 0.6758, 0.633, 0.6952], ["O", 0.4251, 0.6329, 0.7719], ["O", 0.9867, 0.8559, 0.7806], ["O", 0.7926, 0.0034, 0.7754], ["O", 0.7932, 0.2654, 0.8409], ["Hf", 0.2175, 0.7377, 0.878], ["O", 0.8273, 0.3043, 0.7182], ["Sc", 0.4818, 0.8341, 0.6912], ["Sc", 0.5201, 0.3027, 0.7482], ["Sc", 0.5617, 0.3129, 0.8776], ["O", 0.8374, 0.1677, 0.9612], ["Sc", 0.1681, 0.8768, 0.7555], ["O", 0.0035, 0.499, 0.6651], ["O", 0.3434, 0.6662, 0.9617], ["O", 0.1704, 0.8349, 0.6639], ["O", 0.3549, 0.7924, 0.8444], ["O", 0.5155, 0.5753, 0.8471], ["Sc", 0.0164, 0.7313, 0.8174], ["O", 0.1656, 0.5032, 0.7133], ["O", 0.8435, 0.6755, 0.9064], ["O", 0.7056, 0.8708, 0.844], ["O", 0.3468, 0.8516, 0.915], ["O", 0.1705, 0.8532, 0.962], ["O", 0.7126, 0.4827, 0.8523], ["O", 0.9736, 0.9915, 0.961], ["Sc", 0.4924, 0.5424, 0.8021], ["O", 0.8824, 0.2264, 0.9033], ["Sc", 0.8341, 0.6645, 0.7563], ["O", 0.1737, 0.3454, 0.6651], ["Hf", 0.4997, 0.8004, 0.926], ["O", 0.3333, 0.6653, 0.6646], ["O", 0.9861, 0.0029, 0.6643], ["Sc", 0.1771, 0.5161, 0.9342], ["O", 0.6616, 0.8268, 0.9616], ["O", 0.6656, 0.8398, 0.6655], ["O", 0.1787, 0.2227, 0.7895], ["O", 0.5019, 0.8934, 0.7793], ["O", 0.9615, 0.0974, 0.8369], ["Hf", 0.0876, 0.3042, 0.8176], ["Hf", 0.3433, 0.3226, 0.9333], ["O", 0.4934, 0.5064, 0.6655], ["Sc", 0.7879, 0.0519, 0.8688], ["O", 0.6706, 0.249, 0.7723], ["Hf", 0.702, 0.3589, 0.8139], ["O", 0.3348, 0.6275, 0.8984], ["O", 0.4888, 0.1586, 0.7138], ["O", 0.6349, 0.9929, 0.9051], ["O", 0.5131, 0.371, 0.7921], ["O", 0.9101, 0.9847, 0.8995], ["O", 0.6905, 0.7218, 0.7861], ["Hf", 0.8703, 0.5366, 0.9333], ["O", 0.1623, 0.8909, 0.8897], ["Sc", 0.1183, 0.6647, 0.6983], ["Sc", 0.0969, 0.018, 0.8676], ["O", 0.0121, 0.6983, 0.7311], ["O", 0.2845, 0.504, 0.819], ["O", 0.7536, 0.3711, 0.9046]]}, "structure_after_r2scan": {"lattice_angstrom": [[9.228, 5.328, 0.0], [-9.228, 5.328, 0.0], [0.0, 0.0, 43.756]], "sites_fractional": [["Si", 0.9979, 0.4989, 0.6273], ["Si", 0.1639, 0.8318, 0.6261], ["Si", 0.9974, 0.9994, 0.6274], ["Si", 0.1669, 0.3327, 0.6268], ["Si", 0.3306, 0.6643, 0.6266], ["Si", 0.3314, 0.1671, 0.6252], ["Si", 0.4984, 0.5001, 0.627], ["Si", 0.6664, 0.8332, 0.6272], ["Si", 0.4974, 0.9998, 0.6249], ["Si", 0.6662, 0.3341, 0.6257], ["Si", 0.8313, 0.6657, 0.6276], ["Si", 0.8315, 0.164, 0.626], ["C", 0.1648, 0.6651, 0.6125], ["C", 0.3312, 0.999, 0.6115], ["C", 0.1642, 0.1663, 0.6121], ["C", 0.3322, 0.4993, 0.6123], ["C", 0.4984, 0.8323, 0.6127], ["C", 0.4995, 0.3346, 0.6122], ["C", 0.6649, 0.6664, 0.6127], ["C", 0.8312, 0.9987, 0.6121], ["C", 0.6656, 0.1658, 0.6118], ["C", 0.8332, 0.5004, 0.6123], ["C", 0.9981, 0.8328, 0.6127], ["C", 0.9989, 0.3321, 0.6129], ["Si", 0.1661, 0.6662, 0.5691], ["Si", 0.3327, 0.9995, 0.5686], ["Si", 0.1658, 0.1665, 0.569], ["Si", 0.3332, 0.4997, 0.569], ["Si", 0.4998, 0.8329, 0.569], ["Si", 0.5001, 0.3341, 0.5689], ["Si", 0.6664, 0.6666, 0.5693], ["Si", 0.8328, 0.9995, 0.569], ["Si", 0.6666, 0.1664, 0.5686], ["Si", 0.8336, 0.5004, 0.5691], ["Si", 0.9994, 0.8331, 0.5693], ["Si", 0.9998, 0.333, 0.5692], ["C", 0.1667, 0.5, 0.5545], ["C", 0.3333, 0.8333, 0.5545], ["C", 0.1667, 1.0, 0.5545], ["C", 0.3333, 0.3333, 0.5545], ["C", 0.5, 0.6667, 0.5545], ["C", 0.5, 0.1667, 0.5545], ["C", 0.6667, 0.5, 0.5545], ["C", 0.8333, 0.8333, 0.5545], ["C", 0.6667, 1.0, 0.5545], ["C", 0.8333, 0.3333, 0.5545], ["C", 0.0, 0.6667, 0.5545], ["C", 0.0, 0.1667, 0.5545], ["Si", 0.1667, 0.5, 0.5112], ["Si", 0.3333, 0.8333, 0.5112], ["Si", 0.1667, 1.0, 0.5112], ["Si", 0.3333, 0.3333, 0.5112], ["Si", 0.5, 0.6667, 0.5112], ["Si", 0.5, 0.1667, 0.5112], ["Si", 0.6667, 0.5, 0.5112], ["Si", 0.8333, 0.8333, 0.5112], ["Si", 0.6667, 1.0, 0.5112], ["Si", 0.8333, 0.3333, 0.5112], ["Si", 0.0, 0.6667, 0.5112], ["Si", 0.0, 0.1667, 0.5112], ["C", 0.1667, 0.6667, 0.4968], ["C", 0.3333, 0.0, 0.4968], ["C", 0.1667, 0.1667, 0.4968], ["C", 0.3333, 0.5, 0.4968], ["C", 0.5, 0.8333, 0.4968], ["C", 0.5, 0.3333, 0.4968], ["C", 0.6667, 0.6667, 0.4968], ["C", 0.8333, 0.0, 0.4968], ["C", 0.6667, 0.1667, 0.4968], ["C", 0.8333, 0.5, 0.4968], ["C", 0.0, 0.8333, 0.4968], ["C", 0.0, 0.3333, 0.4968], ["Si", 0.1667, 0.6667, 0.4537], ["Si", 0.3333, 0.0, 0.4537], ["Si", 0.1667, 0.1667, 0.4537], ["Si", 0.3333, 0.5, 0.4537], ["Si", 0.5, 0.8333, 0.4537], ["Si", 0.5, 0.3333, 0.4537], ["Si", 0.6667, 0.6667, 0.4537], ["Si", 0.8333, 0.0, 0.4537], ["Si", 0.6667, 0.1667, 0.4537], ["Si", 0.8333, 0.5, 0.4537], ["Si", 0.0, 0.8333, 0.4537], ["Si", 0.0, 0.3333, 0.4537], ["C", 1.0, 0.5, 0.4394], ["C", 0.1667, 0.8333, 0.4394], ["C", 0.0, 0.0, 0.4394], ["C", 0.1667, 0.3333, 0.4394], ["C", 0.3333, 0.6667, 0.4394], ["C", 0.3333, 0.1667, 0.4394], ["C", 0.5, 0.5, 0.4394], ["C", 0.6667, 0.8333, 0.4394], ["C", 0.5, 1.0, 0.4394], ["C", 0.6667, 0.3333, 0.4394], ["C", 0.8333, 0.6667, 0.4394], ["C", 0.8333, 0.1667, 0.4394], ["Si", 1.0, 0.5, 0.3961], ["Si", 0.1667, 0.8333, 0.3961], ["Si", 0.0, 0.0, 0.3961], ["Si", 0.1667, 0.3333, 0.3961], ["Si", 0.3333, 0.6667, 0.3961], ["Si", 0.3333, 0.1667, 0.3961], ["Si", 0.5, 0.5, 0.3961], ["Si", 0.6667, 0.8333, 0.3961], ["Si", 0.5, 1.0, 0.3961], ["Si", 0.6667, 0.3333, 0.3961], ["Si", 0.8333, 0.6667, 0.3961], ["Si", 0.8333, 0.1667, 0.3961], ["C", 0.1667, 0.6667, 0.3817], ["C", 0.3333, 0.0, 0.3817], ["C", 0.1667, 0.1667, 0.3817], ["C", 0.3333, 0.5, 0.3817], ["C", 0.5, 0.8333, 0.3817], ["C", 0.5, 0.3333, 0.3817], ["C", 0.6667, 0.6667, 0.3817], ["C", 0.8333, 0.0, 0.3817], ["C", 0.6667, 0.1667, 0.3817], ["C", 0.8333, 0.5, 0.3817], ["C", 0.0, 0.8333, 0.3817], ["C", 0.0, 0.3333, 0.3817], ["H", 0.1667, 0.6667, 0.3573], ["H", 0.3333, 0.0, 0.3573], ["H", 0.1667, 0.1667, 0.3573], ["H", 0.3333, 0.5, 0.3573], ["H", 0.5, 0.8333, 0.3573], ["H", 0.5, 0.3333, 0.3573], ["H", 0.6667, 0.6667, 0.3573], ["H", 0.8333, 0.0, 0.3573], ["H", 0.6667, 0.1667, 0.3573], ["H", 0.8333, 0.5, 0.3573], ["H", 0.0, 0.8333, 0.3573], ["H", 0.0, 0.3333, 0.3573], ["Si", 0.0028, 0.501, 0.0012], ["Si", 0.1683, 0.8364, 0.9989], ["Si", 0.996, 0.9974, 0.9986], ["Si", 0.1667, 0.3315, 0.001], ["Si", 0.3356, 0.667, 0.9997], ["Si", 0.3358, 0.165, 0.0006], ["Si", 0.4979, 0.4962, 0.9992], ["Si", 0.6655, 0.8322, 0.9997], ["Si", 0.5047, 0.0016, 0.9987], ["Si", 0.673, 0.3358, 0.9993], ["Si", 0.834, 0.6674, 0.0015], ["Si", 0.8342, 0.166, 0.9991], ["C", 0.1695, 0.6691, 0.0137], ["C", 0.3368, 0.9996, 0.0139], ["C", 0.166, 0.1636, 0.0137], ["C", 0.3334, 0.4995, 0.0143], ["C", 0.5009, 0.8337, 0.0137], ["C", 0.5034, 0.333, 0.0138], ["C", 0.6651, 0.6651, 0.0138], ["C", 0.8322, 0.9991, 0.0139], ["C", 0.6692, 0.1678, 0.0138], ["C", 0.836, 0.5018, 0.0147], ["C", 0.0009, 0.8346, 0.014], ["C", 0.0003, 0.3323, 0.0143], ["Si", 0.1674, 0.6675, 0.0572], ["Si", 0.3342, 0.9997, 0.0572], ["Si", 0.166, 0.1655, 0.0572], ["Si", 0.3333, 0.5, 0.0574], ["Si", 0.5, 0.8335, 0.0572], ["Si", 0.501, 0.3332, 0.0572], ["Si", 0.6659, 0.6662, 0.0573], ["Si", 0.8329, 0.9998, 0.0572], ["Si", 0.6669, 0.1667, 0.0571], ["Si", 0.8336, 0.5001, 0.0577], ["Si", 0.0004, 0.834, 0.0573], ["Si", 0.9997, 0.3328, 0.0575], ["C", 0.1667, 0.5, 0.0718], ["C", 0.3333, 0.8333, 0.0718], ["C", 0.1667, 1.0, 0.0718], ["C", 0.3333, 0.3333, 0.0718], ["C", 0.5, 0.6667, 0.0718], ["C", 0.5, 0.1667, 0.0718], ["C", 0.6667, 0.5, 0.0718], ["C", 0.8333, 0.8333, 0.0718], ["C", 0.6667, 1.0, 0.0718], ["C", 0.8333, 0.3333, 0.0718], ["C", 0.0, 0.6667, 0.0718], ["C", 0.0, 0.1667, 0.0718], ["Si", 0.1667, 0.5, 0.1151], ["Si", 0.3333, 0.8333, 0.1151], ["Si", 0.1667, 1.0, 0.1151], ["Si", 0.3333, 0.3333, 0.1151], ["Si", 0.5, 0.6667, 0.1151], ["Si", 0.5, 0.1667, 0.1151], ["Si", 0.6667, 0.5, 0.1151], ["Si", 0.8333, 0.8333, 0.1151], ["Si", 0.6667, 1.0, 0.1151], ["Si", 0.8333, 0.3333, 0.1151], ["Si", 0.0, 0.6667, 0.1151], ["Si", 0.0, 0.1667, 0.1151], ["C", 0.1667, 0.6667, 0.1295], ["C", 0.3333, 0.0, 0.1295], ["C", 0.1667, 0.1667, 0.1295], ["C", 0.3333, 0.5, 0.1295], ["C", 0.5, 0.8333, 0.1295], ["C", 0.5, 0.3333, 0.1295], ["C", 0.6667, 0.6667, 0.1295], ["C", 0.8333, 0.0, 0.1295], ["C", 0.6667, 0.1667, 0.1295], ["C", 0.8333, 0.5, 0.1295], ["C", 0.0, 0.8333, 0.1295], ["C", 0.0, 0.3333, 0.1295], ["Si", 0.1667, 0.6667, 0.1726], ["Si", 0.3333, 0.0, 0.1726], ["Si", 0.1667, 0.1667, 0.1726], ["Si", 0.3333, 0.5, 0.1726], ["Si", 0.5, 0.8333, 0.1726], ["Si", 0.5, 0.3333, 0.1726], ["Si", 0.6667, 0.6667, 0.1726], ["Si", 0.8333, 0.0, 0.1726], ["Si", 0.6667, 0.1667, 0.1726], ["Si", 0.8333, 0.5, 0.1726], ["Si", 0.0, 0.8333, 0.1726], ["Si", 0.0, 0.3333, 0.1726], ["C", 1.0, 0.5, 0.1869], ["C", 0.1667, 0.8333, 0.1869], ["C", 0.0, 0.0, 0.1869], ["C", 0.1667, 0.3333, 0.1869], ["C", 0.3333, 0.6667, 0.1869], ["C", 0.3333, 0.1667, 0.1869], ["C", 0.5, 0.5, 0.1869], ["C", 0.6667, 0.8333, 0.1869], ["C", 0.5, 1.0, 0.1869], ["C", 0.6667, 0.3333, 0.1869], ["C", 0.8333, 0.6667, 0.1869], ["C", 0.8333, 0.1667, 0.1869], ["Si", 1.0, 0.5, 0.2302], ["Si", 0.1667, 0.8333, 0.2302], ["Si", 0.0, 0.0, 0.2302], ["Si", 0.1667, 0.3333, 0.2302], ["Si", 0.3333, 0.6667, 0.2302], ["Si", 0.3333, 0.1667, 0.2302], ["Si", 0.5, 0.5, 0.2302], ["Si", 0.6667, 0.8333, 0.2302], ["Si", 0.5, 1.0, 0.2302], ["Si", 0.6667, 0.3333, 0.2302], ["Si", 0.8333, 0.6667, 0.2302], ["Si", 0.8333, 0.1667, 0.2302], ["C", 0.1667, 0.6667, 0.2446], ["C", 0.3333, 0.0, 0.2446], ["C", 0.1667, 0.1667, 0.2446], ["C", 0.3333, 0.5, 0.2446], ["C", 0.5, 0.8333, 0.2446], ["C", 0.5, 0.3333, 0.2446], ["C", 0.6667, 0.6667, 0.2446], ["C", 0.8333, 0.0, 0.2446], ["C", 0.6667, 0.1667, 0.2446], ["C", 0.8333, 0.5, 0.2446], ["C", 0.0, 0.8333, 0.2446], ["C", 0.0, 0.3333, 0.2446], ["H", 0.1667, 0.6667, 0.269], ["H", 0.3333, 0.0, 0.269], ["H", 0.1667, 0.1667, 0.269], ["H", 0.3333, 0.5, 0.269], ["H", 0.5, 0.8333, 0.269], ["H", 0.5, 0.3333, 0.269], ["H", 0.6667, 0.6667, 0.269], ["H", 0.8333, 0.0, 0.269], ["H", 0.6667, 0.1667, 0.269], ["H", 0.8333, 0.5, 0.269], ["H", 0.0, 0.8333, 0.269], ["H", 0.0, 0.3333, 0.269], ["Hf", 0.319, 0.1605, 0.8126], ["O", 0.8217, 0.6604, 0.6645], ["O", 0.0958, 0.3913, 0.8591], ["O", 0.3272, 0.1615, 0.662], ["O", 0.0479, 0.5653, 0.9084], ["Hf", 0.2966, 0.0128, 0.692], ["Sc", 0.0056, 0.1642, 0.9282], ["O", 0.8333, 0.6684, 0.9636], ["O", 0.1937, 0.3586, 0.9104], ["O", 0.9673, 0.3111, 0.7843], ["O", 0.7015, 0.3467, 0.9618], ["O", 0.0422, 0.6143, 0.8503], ["Sc", 0.9258, 0.4113, 0.8711], ["O", 0.6336, 0.7364, 0.9061], ["O", 0.3363, 0.3363, 0.7262], ["O", 0.2507, 0.2507, 0.8484], ["Sc", 0.1635, 0.1692, 0.7448], ["O", 0.3161, 0.0973, 0.7681], ["O", 0.9045, 0.8005, 0.8433], ["O", 0.9788, 0.1627, 0.7236], ["O", 0.1787, 0.9726, 0.83], ["O", 0.5014, 0.2055, 0.8374], ["O", 0.6675, 0.3253, 0.6628], ["O", 0.0072, 0.5042, 0.9636], ["O", 0.1938, 0.1209, 0.9133], ["Hf", 0.3322, 0.4797, 0.6975], ["O", 0.1513, 0.0024, 0.7202], ["O", 0.4554, 0.4062, 0.8958], ["O", 0.1651, 0.3277, 0.9631], ["O", 0.8269, 0.1622, 0.6646], ["O", 0.6574, 0.9895, 0.7174], ["Hf", 0.8142, 0.8149, 0.9317], ["Sc", 0.001, 0.328, 0.6925], ["Sc", 0.8484, 0.9756, 0.6965], ["O", 0.8406, 0.5497, 0.7946], ["Hf", 0.3434, 0.7264, 0.8017], ["O", 0.7801, 0.8001, 0.7245], ["Sc", 0.7123, 0.6725, 0.8665], ["O", 0.4883, 0.1572, 0.9129], ["O", 0.3081, 0.8407, 0.7141], ["Hf", 0.6845, 0.172, 0.9298], ["O", 0.4966, 0.0023, 0.6636], ["Hf", 0.813, 0.1834, 0.7574], ["O", 0.4974, 0.6725, 0.714], ["O", 0.3371, 0.1632, 0.9631], ["Hf", 0.2865, 0.9939, 0.928], ["O", 0.4806, 0.4784, 0.9622], ["O", 0.6605, 0.4982, 0.7309], ["Hf", 0.6048, 0.8059, 0.7552], ["Hf", 0.6603, 0.1805, 0.6909], ["Hf", 0.316, 0.4567, 0.8676], ["O", 0.5204, 0.0066, 0.961], ["Hf", 0.8474, 0.9037, 0.8101], ["O", 0.1791, 0.7433, 0.7878], ["Sc", 0.6744, 0.6266, 0.695], ["O", 0.4239, 0.6273, 0.7714], ["O", 0.9858, 0.8499, 0.7805], ["O", 0.7922, 0.9966, 0.7748], ["O", 0.7932, 0.2589, 0.841], ["Hf", 0.216, 0.7357, 0.8782], ["O", 0.8263, 0.2993, 0.7181], ["Sc", 0.4819, 0.8304, 0.691], ["Sc", 0.5182, 0.2956, 0.7486], ["Sc", 0.5591, 0.3088, 0.8779], ["O", 0.8363, 0.1658, 0.9613], ["Sc", 0.1673, 0.8726, 0.7556], ["O", 0.0029, 0.4965, 0.6649], ["O", 0.3413, 0.6656, 0.9616], ["O", 0.1704, 0.8327, 0.6638], ["O", 0.3525, 0.7889, 0.8444], ["O", 0.5152, 0.5707, 0.847], ["Sc", 0.0129, 0.7234, 0.8173], ["O", 0.1653, 0.4994, 0.7129], ["O", 0.8401, 0.6717, 0.9063], ["O", 0.7042, 0.868, 0.8437], ["O", 0.3486, 0.8528, 0.9145], ["O", 0.1705, 0.8512, 0.962], ["O", 0.7126, 0.4764, 0.8525], ["O", 0.9729, 0.9892, 0.9608], ["Sc", 0.4916, 0.5374, 0.8019], ["O", 0.8819, 0.2246, 0.9031], ["Sc", 0.8331, 0.6581, 0.7561], ["O", 0.1729, 0.3428, 0.6649], ["Hf", 0.4989, 0.7992, 0.9261], ["O", 0.3326, 0.663, 0.6645], ["O", 0.9863, 0.0011, 0.6642], ["Sc", 0.1757, 0.5145, 0.9342], ["O", 0.6603, 0.8257, 0.9616], ["O", 0.6648, 0.8373, 0.6653], ["O", 0.1822, 0.2236, 0.7892], ["O", 0.5033, 0.8882, 0.7796], ["O", 0.9608, 0.0925, 0.8367], ["Hf", 0.0865, 0.2993, 0.8176], ["Hf", 0.3412, 0.3205, 0.9335], ["O", 0.4923, 0.504, 0.6652], ["Sc", 0.7849, 0.0491, 0.8685], ["O", 0.6688, 0.2423, 0.7724], ["Hf", 0.6988, 0.351, 0.8141], ["O", 0.3323, 0.6256, 0.8983], ["O", 0.4886, 0.1544, 0.7138], ["O", 0.6343, 0.9912, 0.9051], ["O", 0.5121, 0.3652, 0.7924], ["O", 0.9078, 0.9821, 0.8994], ["O", 0.6891, 0.7155, 0.7862], ["Hf", 0.8677, 0.5334, 0.9334], ["O", 0.1604, 0.8881, 0.8898], ["Sc", 0.1186, 0.6613, 0.6979], ["Sc", 0.094, 0.0141, 0.8678], ["O", 0.012, 0.6944, 0.731], ["O", 0.2842, 0.5016, 0.819], ["O", 0.7524, 0.3682, 0.9047]]}, "definitions": "The barrier for holes is the channel's valence edge less the insulator's, and that for electrons is the insulator's conduction edge less the channel's. By our own rule, the glass's valence edge passes over one filled level for every 20 anions, which in oxides usually puts it 0.2 to 0.7 eV under the highest, and with nitrogen can put it further. Its conduction edge passes over up to as many empty levels that are spread over fewer than ten atoms.", "run_times": ["r²SCAN and HSE06 on the channel's crystal (8 atoms): 8 s on 16 vCPUs (Intel Xeon).", "melt, quench and vibrations of the glass with PET-MAD, 6 runs (99 atoms): 1,914 to 2,050 s each on 4 vCPUs (AMD EPYC).", "r²SCAN relaxation of the glass in the DFT code, 6 runs (99 atoms): 105 to 473 s each on 16 vCPUs (AMD EPYC, Intel Xeon).", "levels of the glass in the DFT code, once with HSE06 and twice with dielectric-dependent PBE0, 6 runs (99 atoms): 345 to 867 s each on 16 vCPUs (AMD EPYC, Intel Xeon).", "melt and quench of the insulator on the channel with PET-MAD, 10 runs (279 atoms): 714 to 1,307 s each on 16 vCPUs (AMD EPYC, Intel Xeon).", "r²SCAN relaxation of the stack in the DFT code, 10 runs (375 atoms): 202 to 486 s each on 16 vCPUs (AMD EPYC)."]}